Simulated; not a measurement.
{"formula": "Hf2TiNi2Pd2As4", "space_group": "Pm", "property": "orbital make-up of the electronic states", "method": {"name": "r²SCAN, with Löwdin's projections of the states", "program": "our DFT code", "known_error": "In our tests on 61 crystals, our DFT code and VASP agreed within 0.05 eV on a centre and 1 point on a share nine times in ten, but another choice of orbitals often changes a share by 10 to 60% of itself, and typically moves a centre by 0.1 eV, or by 0.3 for an early metal's d and 0.7 for a metal's p."}, "notes": ["Our DFT code projects the states on free atoms' orbitals, made orthogonal by Löwdin's method, and our own script averages over energy, so counts and shares are approximate.", "A shell's centre is the mean energy of the middle 80% of its filled states, over all its element's atoms, and its marks are the means around their 10% and 90% points. Its count includes its share of the bonds, so a formally empty shell has one too.", "Energies are from the Fermi level, and states are counted down to −12 eV, or −17 for Hf 5d, Ti 3d, As 4s and As 4p. A shell may have gaps between its marks, so its centre is a mean and needn't be a level. Weight in a distant band can pull a mark far out, and the centre too.", "Densities of states are of both spins, and are converged to about 5%, except beside narrow peaks and in dips. Those at the Fermi level are averaged over about 0.1 eV, so beside a steep edge they take in its tail.", "The rest of the states lies in shells that aren't named, such as most elements' outer s, or in no orbital, as between the atoms. Most metals' empty p shells aren't projected on, so their neighbours' counts and shares take in part of that weight.", "These states are calculated without spin–orbit coupling, which would split Hf 5d."], "values": {"filled_shells": {"Hf 5d": {"electrons_per_atom": 3.1, "centre_eV": -3.24, "lower_mark_eV": null, "upper_mark_eV": -0.7}, "Ti 3d": {"electrons_per_atom": 2.9, "centre_eV": -2.36, "lower_mark_eV": -6.3, "upper_mark_eV": -0.6}, "Ni 3d": {"electrons_per_atom": 8.9, "centre_eV": -2.29, "lower_mark_eV": -4.1, "upper_mark_eV": -1.0}, "Pd 4d": {"electrons_per_atom": 9.2, "centre_eV": -3.79, "lower_mark_eV": -5.6, "upper_mark_eV": -1.9}, "As 4s": {"electrons_per_atom": 1.6, "centre_eV": -12.18, "lower_mark_eV": -13.2, "upper_mark_eV": -7.6}, "As 4p": {"electrons_per_atom": 3.8, "centre_eV": -4.37, "lower_mark_eV": -6.6, "upper_mark_eV": -1.3}}, "states_at_the_fermi_level_per_eV_per_atom": 0.12, "mean_states_per_eV_per_atom_in_ranges_from_the_fermi_level": {"−1.5 to 0 eV": 0.59, "−0.3 to 0 eV": 0.16, "0 to 0.3 eV": 0.39, "0 to 1.5 eV": 0.58}, "shares_at_the_fermi_level_percent": {"Hf 5d": 24, "Ti 3d": 24, "Ni 3d": 19, "As 4p": 18, "Pd 4d": 10, "As 4s": 1, "the rest": 4}, "states_at_the_fermi_level_per_eV_per_atom_of_its_element": {"Hf 5d": 0.15, "Ti 3d": 0.31, "Ni 3d": 0.12, "Pd 4d": 0.064, "As 4s": 0.004, "As 4p": 0.058}}, "structure": {"cell": {"a": 6.36, "b": 3.784, "c": 7.47, "beta": 91.65}, "sites": [["Hf", "1a", 0, 0, 0], ["Hf", "1b", 0.0731, 0.5, 0.3702], ["Ti", "1a", 0.5013, 0, 0.8689], ["Ni", "1a", 0.3919, 0, 0.2426], ["Ni", "1b", 0.6819, 0.5, 0.1249], ["Pd", "1a", 0.8991, 0, 0.6174], ["Pd", "1b", 0.1838, 0.5, 0.7461], ["As", "1a", 0.3319, 0, 0.5524], ["As", "1a", 0.7657, 0, 0.3], ["As", "1b", 0.308, 0.5, 0.0687], ["As", "1b", 0.7613, 0.5, 0.8138]], "relaxed_in": "r²SCAN", "starting_structure": "a calculated one from the Open Quantum Materials Database"}, "ground_state": {"method": "r²SCAN", "program": "our DFT code", "energy_above_hull_meV_per_atom": 13, "magnetic_order": "none"}, "notes_on_the_results": {"notes": ["Part of Hf 5d lies far down, among the s bands, which pull its lower mark down to −8.5 eV, so that isn't given as a value.", "Within 1.5 eV of the Fermi level the density of states, per eV and atom and averaged over about 0.1 eV, is highest (0.85) at −0.90 eV. Within 1.5 eV of the Fermi level it is lowest (0.11) at −0.05 eV."]}, "run_times": {"this_property": ["Our DFT code, r²SCAN single point with density of states (11 atoms, 270 k-points, 1,683-point k-mesh for the density of states): 2.0 min on 16 vCPUs (AMD EPYC)."]}}